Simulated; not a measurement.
{"material": "amorphous SiO₂/largely crystalline HfO₂ with an oxide layer of 50% Nb and 50% P", "family": "dipole layers between amorphous silica and largely crystalline hafnia", "design": {"dopant": "P", "codopant": "Nb", "share": 50}, "added_cations_1e14_per_cm2": {"Nb": 3.63, "P": 3.63}, "method": "Learned potentials made this structure. NEP89 quenched the two films, and PET-MAD relaxed them, and then, with every mass set to 25 u, melted the middle of the stack at 5000 K, held it at 3200 K for 4.5 ps, cooled it to 1400 K in 9 ps and then to 100 K, and relaxed it. r²SCAN at 500 eV (PAW, Γ point, dipole correction) then relaxed it for up to 12 steps, towards 0.12 eV/Å. Atoms tagged 0 stayed where the potentials put them, and those tagged 2 moved as one body. The undoped stacks' and crystalline oxides' values were calculated beforehand in the DFT code, with the same PAW files. A threshold shift is the vacuum step of a blank, which is the same stack with a layer of HfO₂, less this stack's. In trials with P alone, no chain of bonds joined the silica to the hafnia in 3 of 16 cells. The shift of such a cell is that of two separate faces with the oxide between them, and not of a bonded gate stack.", "check_against_measurements": "This method missed its check: for six elements, differences between mean shifts were 0.32 V off, where 0.25 was allowed and predicting no change gives 0.44. That supports a large change's direction, and not its size. The other quantities are unchecked. No measured shift was compared for Nb. No measured shift was compared for P.", "limits": "There is no silicon channel, gate metal or fixed charge, and the layer was put at the interface by hand. The potentials have no explicit long-range electrostatics. PET-MAD's energies favour large dipoles more than r²SCAN's do, so it probably exaggerates differences between layers. The slab's free faces can set its gap. The melt's height is fixed by an assumed volume for each oxide, which the added thickness mostly repeats.", "note": "This is one small glass. Its step scatters from glass to glass by 0.6 to 1.2 V, depending on the layer, so only the mean of many is a prediction. A state's shares are as the DFT code divides it among the atoms, and another division would give other shares.", "zero_of_the_shifts": "The blank only adds HfO₂ to HfO₂, which should shift nothing, yet its vacuum step lies 0.26 ± 0.05 V from that of the stack with no layer, for an unknown cause. So the zero of these shifts is unsure by about that much, and those from the blank were mostly more negative than the measured ones.", "threshold_shift_of_all_cells_V": {"mean": -0.368, "standard_error": 0.099, "cells": 125, "mean_from_the_stack_with_no_layer": -0.098}, "r2SCAN": {"vacuum_step_hafnia_less_silica_eV": -1.199, "slab_gap_eV": 2.573, "highest_filled_state_shares": {"O": 0.95, "Si": 0.0, "Hf": 0.05, "Nb": 0.0, "P": 0.0}, "lowest_empty_state_shares": {"O": 0.32, "Si": 0.02, "Hf": 0.0, "Nb": 0.65, "P": 0.01}, "threshold_shift_V": -0.394, "largest_force_left_eV_per_angstrom": 0.099, "dopants": {"Nb": {"effective_coordination_number": 4.36, "oxygen_bond_angstrom": 1.888, "share_of_its_oxygens_on_Si": 0.21, "share_of_its_oxygens_on_Hf": 0.47}, "P": {"effective_coordination_number": 3.97, "oxygen_bond_angstrom": 1.532, "share_of_its_oxygens_on_Si": 0.31, "share_of_its_oxygens_on_Hf": 0.38}}, "Si_O_Si_bridges": 44, "oxygens_on_one_Si": 9, "O_O_bonds": 0}, "structure_from_the_learned_potentials": {"cell_angstrom": [10.5, 10.5, 30.0], "elements": "O O O Si O Si O Si O O O Si Si O Si O Si O O Si O O O Si Si O O O Si Si O Si O Si O Si O Si O Si O O Si O Si O O O O Si O O O O O O O O O O Si O Si O Si O O O O O Si O O O O O Hf O Hf Hf Hf Hf O O O O Hf O O Hf O O Hf O O Hf O O Hf O O O Hf O O O O Hf O Hf Hf O O O Hf O Hf O Hf O Hf O O Hf O O O O O O O O O O Hf Hf O Hf O Hf O O Hf O O O O O Nb O Nb O O P O O P O O Nb O O P O O O Nb P O O O O", "tags": "0001011001011100000101101101110001101010100110110100101011000011010100011111211122112121222222122211211121212212221112121112222121121121221221121111111111111111111111111111", "positions_angstrom": [[5.747, 2.725, 7.604], [1.735, 3.892, 5.636], [0.318, 4.396, 7.782], [6.379, 2.914, 9.072], [6.294, 5.914, 7.464], [2.91, 5.399, 11.183], [1.948, 4.663, 10.106], [0.259, 4.372, 6.155], [9.318, 0.576, 5.374], [10.169, 5.965, 12.648], [5.131, 6.697, 5.368], [9.54, 9.917, 10.898], [0.565, 5.091, 9.293], [9.891, 4.659, 10.409], [8.843, 1.992, 6.034], [10.344, 5.91, 5.752], [7.461, 5.685, 8.566], [9.013, 8.357, 6.014], [1.593, 8.544, 7.738], [6.538, 10.371, 10.276], [6.5, 4.325, 5.413], [5.615, 9.181, 9.647], [0.981, 0.965, 13.84], [5.953, 2.95, 6.015], [1.353, 8.228, 9.308], [5.983, 5.155, 12.253], [3.918, 0.04, 8.601], [9.284, 8.453, 11.895], [9.837, 7.536, 13.033], [4.168, 8.953, 8.947], [9.634, 3.344, 5.544], [9.035, 6.769, 6.216], [1.346, 0.962, 8.406], [2.197, 7.314, 13.521], [5.456, 3.776, 10.12], [6.416, 5.857, 5.835], [0.371, 9.147, 10.17], [2.049, 9.017, 6.255], [6.579, 1.41, 9.662], [10.226, 0.905, 8.437], [6.864, 6.216, 9.989], [4.352, 7.884, 7.707], [3.193, 3.701, 6.364], [0.754, 6.699, 9.262], [5.68, 5.314, 10.633], [0.735, 9.336, 5.398], [2.909, 8.41, 9.852], [4.242, 6.011, 10.475], [9.304, 1.963, 7.603], [9.847, 4.491, 12.046], [8.743, 6.346, 7.788], [9.842, 10.011, 7.71], [8.472, 4.234, 12.984], [4.4, 3.028, 5.451], [7.983, 9.746, 10.343], [3.531, 5.275, 6.845], [3.446, 4.32, 12.307], [2.296, 6.601, 12.07], [7.236, 1.981, 5.699], [2.794, 10.474, 6.363], [9.833, 9.723, 6.11], [7.792, 6.409, 5.26], [10.216, 1.622, 13.062], [0.139, 3.087, 12.394], [3.943, 6.858, 6.471], [9.785, 0.865, 9.958], [7.516, 4.09, 8.883], [9.62, 0.388, 12.267], [2.828, 7.73, 5.658], [3.059, 2.506, 7.486], [2.815, 0.906, 7.716], [5.882, 0.031, 11.794], [4.293, 10.319, 20.421], [4.215, 8.137, 18.853], [6.154, 5.487, 17.621], [4.776, 2.45, 16.691], [0.509, 5.59, 24.309], [5.686, 2.744, 20.889], [0.591, 8.632, 20.397], [2.775, 2.34, 17.346], [2.26, 8.255, 23.204], [7.508, 5.591, 24.309], [7.168, 0.061, 20.579], [10.368, 1.164, 16.434], [7.51, 6.843, 22.726], [1.153, 8.307, 18.58], [9.258, 8.254, 23.207], [6.668, 3.268, 14.26], [7.507, 4.119, 22.921], [5.756, 3.003, 23.211], [0.508, 9.369, 22.922], [9.257, 4.443, 24.736], [7.51, 0.338, 24.315], [7.506, 1.592, 22.734], [3.198, 8.495, 13.877], [0.508, 0.338, 24.316], [5.763, 9.691, 24.737], [2.258, 4.441, 24.739], [7.558, 6.926, 20.482], [0.729, 0.041, 20.291], [7.511, 9.372, 22.918], [5.784, 8.113, 21.095], [7.646, 1.993, 20.286], [9.204, 8.087, 20.981], [5.753, 1.635, 24.688], [3.907, 2.843, 18.984], [2.257, 6.883, 24.677], [0.467, 1.957, 20.188], [5.758, 6.886, 24.679], [4.007, 5.591, 24.307], [2.689, 9.161, 17.652], [4.005, 4.118, 22.919], [9.256, 9.69, 24.74], [9.26, 1.633, 24.688], [8.034, 4.861, 17.607], [7.214, 3.331, 18.754], [5.315, 4.297, 19.206], [2.256, 1.631, 24.69], [5.453, 7.533, 17.242], [5.756, 4.445, 24.733], [5.431, 0.703, 16.263], [2.826, 0.501, 18.183], [3.681, 5.444, 19.428], [2.256, 3.0, 23.214], [0.508, 6.842, 22.724], [4.009, 6.843, 22.724], [2.261, 9.689, 24.734], [8.974, 2.093, 14.091], [9.261, 6.884, 24.681], [9.038, 9.01, 16.484], [2.185, 2.592, 21.098], [0.508, 1.591, 22.732], [2.354, 7.98, 21.09], [9.28, 2.814, 21.019], [9.256, 3.003, 23.213], [3.897, 1.703, 20.628], [4.005, 1.592, 22.732], [5.761, 8.255, 23.205], [1.691, 9.306, 15.926], [4.011, 0.338, 24.315], [4.013, 9.371, 22.921], [1.135, 2.661, 18.505], [4.066, 6.934, 20.579], [0.508, 4.118, 22.922], [5.652, 0.371, 14.224], [8.555, 4.027, 15.64], [9.003, 1.162, 18.925], [8.538, 5.698, 19.293], [8.972, 0.432, 17.119], [7.485, 1.04, 16.23], [5.882, 9.644, 19.678], [3.195, 0.952, 15.527], [2.533, 4.266, 16.362], [8.445, 7.734, 15.856], [8.842, 7.568, 14.369], [3.546, 0.261, 12.824], [8.188, 3.412, 14.303], [6.83, 8.033, 18.789], [2.234, 6.062, 14.631], [5.028, 3.942, 13.28], [4.421, 4.87, 14.838], [0.765, 8.072, 13.608], [3.2, 5.418, 15.665], [5.968, 0.241, 18.204], [5.939, 5.626, 20.579], [5.021, 2.182, 12.602], [2.311, 10.247, 14.455], [5.005, 0.643, 12.887], [8.87, 6.514, 16.648], [3.751, 6.52, 16.561], [6.91, 7.837, 15.865], [4.568, 9.224, 16.55]]}, "structure_after_r2SCAN": {"cell_angstrom": [10.5, 10.5, 30.0], "elements": "O O O Si O Si O Si O O O Si Si O Si O Si O O Si O O O Si Si O O O Si Si O Si O Si O Si O Si O Si O O Si O Si O O O O Si O O O O O O O O O O Si O Si O Si O O O O O Si O O O O O Hf O Hf Hf Hf Hf O O O O Hf O O Hf O O Hf O O Hf O O Hf O O O Hf O O O O Hf O Hf Hf O O O Hf O Hf O Hf O Hf O O Hf O O O O O O O O O O Hf Hf O Hf O Hf O O Hf O O O O O Nb O Nb O O P O O P O O Nb O O P O O O Nb P O O O O", "tags": "0001011001011100000101101101110001101010100110110100101011000011010100011111211122112121222222122211211121212212221112121112222121121121221221121111111111111111111111111111", "positions_angstrom": [[5.747, 2.725, 7.604], [1.735, 3.892, 5.636], [0.318, 4.396, 7.782], [6.41, 2.891, 9.06], [6.294, 5.914, 7.464], [2.94, 5.302, 11.143], [1.952, 4.596, 10.074], [0.259, 4.372, 6.155], [9.318, 0.576, 5.374], [10.241, 5.893, 12.581], [5.131, 6.697, 5.368], [9.578, 9.86, 10.851], [0.589, 5.081, 9.272], [9.887, 4.648, 10.337], [8.843, 1.992, 6.034], [10.344, 5.91, 5.752], [7.461, 5.685, 8.566], [9.013, 8.357, 6.014], [1.593, 8.544, 7.738], [6.628, 10.33, 10.176], [6.5, 4.325, 5.413], [5.666, 9.169, 9.566], [1.085, 0.938, 13.672], [5.953, 2.95, 6.015], [1.404, 8.212, 9.309], [5.989, 5.114, 12.243], [3.918, 0.04, 8.601], [9.311, 8.366, 11.793], [9.9, 7.468, 12.928], [4.193, 8.958, 8.933], [9.634, 3.344, 5.544], [9.035, 6.769, 6.216], [1.346, 0.962, 8.406], [2.246, 7.254, 13.446], [5.49, 3.719, 10.13], [6.416, 5.857, 5.835], [0.445, 9.154, 10.162], [2.049, 9.017, 6.255], [6.661, 1.378, 9.595], [10.226, 0.905, 8.437], [6.87, 6.201, 9.993], [4.352, 7.884, 7.707], [3.193, 3.701, 6.364], [0.805, 6.686, 9.267], [5.699, 5.269, 10.623], [0.735, 9.336, 5.398], [2.956, 8.398, 9.85], [4.253, 5.931, 10.419], [9.304, 1.963, 7.603], [9.886, 4.437, 11.96], [8.743, 6.346, 7.788], [9.842, 10.011, 7.71], [8.496, 4.177, 12.85], [4.4, 3.028, 5.451], [8.061, 9.674, 10.202], [3.531, 5.275, 6.845], [3.48, 4.209, 12.25], [2.336, 6.513, 12.014], [7.236, 1.981, 5.699], [2.794, 10.474, 6.363], [9.833, 9.723, 6.11], [7.792, 6.409, 5.26], [10.274, 1.564, 12.952], [0.177, 3.03, 12.272], [3.943, 6.858, 6.471], [9.807, 0.86, 9.961], [7.516, 4.09, 8.883], [9.629, 0.297, 12.238], [2.828, 7.73, 5.658], [3.059, 2.506, 7.486], [2.815, 0.906, 7.716], [6.045, -0.02, 11.71], [4.473, 10.246, 20.25], [4.387, 8.071, 18.713], [6.287, 5.415, 17.44], [4.907, 2.376, 16.547], [0.691, 5.486, 24.146], [5.856, 2.675, 20.73], [0.766, 8.511, 20.242], [2.898, 2.264, 17.208], [2.442, 8.15, 23.041], [7.69, 5.487, 24.146], [7.352, -0.01, 20.407], [10.462, 1.182, 16.253], [7.692, 6.739, 22.562], [1.314, 8.196, 18.428], [9.44, 8.15, 23.044], [6.733, 3.22, 14.186], [7.689, 4.015, 22.758], [5.938, 2.899, 23.048], [0.69, 9.265, 22.758], [9.439, 4.339, 24.573], [7.692, 0.234, 24.152], [7.688, 1.488, 22.57], [3.268, 8.419, 13.78], [0.69, 0.233, 24.152], [5.945, 9.587, 24.573], [2.44, 4.336, 24.576], [7.737, 6.824, 20.323], [0.906, -0.077, 20.115], [7.693, 9.268, 22.755], [5.96, 8.028, 20.939], [7.813, 1.928, 20.125], [9.372, 7.984, 20.818], [5.935, 1.531, 24.524], [4.054, 2.76, 18.834], [2.439, 6.779, 24.514], [0.631, 1.844, 20.076], [5.94, 6.782, 24.516], [4.189, 5.486, 24.144], [2.834, 9.064, 17.482], [4.187, 4.013, 22.756], [9.438, 9.585, 24.576], [9.442, 1.529, 24.524], [8.174, 4.8, 17.449], [7.368, 3.266, 18.588], [5.463, 4.217, 19.028], [2.438, 1.526, 24.527], [5.58, 7.448, 17.112], [5.938, 4.341, 24.57], [5.546, 0.62, 16.129], [3.008, 0.41, 17.978], [3.842, 5.375, 19.246], [2.438, 2.896, 23.051], [0.69, 6.738, 22.561], [4.191, 6.739, 22.56], [2.443, 9.584, 24.571], [9.034, 2.052, 13.974], [9.443, 6.78, 24.518], [9.163, 8.995, 16.312], [2.361, 2.485, 20.943], [0.69, 1.486, 22.569], [2.537, 7.889, 20.928], [9.447, 2.725, 20.871], [9.438, 2.898, 23.05], [4.081, 1.627, 20.476], [4.187, 1.487, 22.569], [5.943, 8.15, 23.042], [1.792, 9.311, 15.79], [4.192, 0.234, 24.151], [4.195, 9.266, 22.757], [1.292, 2.546, 18.393], [4.237, 6.844, 20.418], [0.69, 4.013, 22.759], [5.793, 0.291, 14.11], [8.676, 4.015, 15.482], [9.159, 1.107, 18.764], [8.707, 5.598, 19.146], [9.09, 0.417, 16.948], [7.591, 1.034, 16.093], [6.061, 9.55, 19.538], [3.314, 0.931, 15.33], [2.599, 4.216, 16.282], [8.541, 7.714, 15.738], [8.922, 7.496, 14.259], [3.697, 0.13, 12.682], [8.252, 3.368, 14.181], [6.99, 7.926, 18.639], [2.258, 6.021, 14.579], [5.06, 3.859, 13.239], [4.472, 4.857, 14.764], [0.824, 8.03, 13.487], [3.248, 5.383, 15.596], [6.148, 0.08, 18.014], [6.093, 5.546, 20.401], [5.107, 2.107, 12.512], [2.412, 10.21, 14.295], [5.135, 0.569, 12.783], [8.955, 6.504, 16.55], [3.801, 6.488, 16.483], [7.011, 7.836, 15.733], [4.671, 9.124, 16.377]]}, "run_times": ["melt and quench of 2 cells with the learned potential PET-MAD, 64 runs (172 atoms): 2,159 to 6,848 s each on 4 vCPUs (AMD EPYC, Intel Xeon).", "r²SCAN relaxation, 127 runs (172 atoms): 137 to 785 s each on 16 vCPUs (AMD EPYC, Intel Xeon).", "HSE06 single point, 4 runs (172 atoms): 536 to 922 s each on 16 vCPUs (AMD EPYC, Intel Xeon)."]}